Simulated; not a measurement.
{"series": "CH3CH2I* → C2H5* + I* on Ru(0001)", "what_changes": "the layer that covers the face", "about": "These values are gathered from the members' own records, and the series may have further members that aren't given here. A pair of members is compared in the methods that have both. The methods disagree on it if two put it in opposite orders, each by more than any stated margin, and it's otherwise too close to tell if one is within that margin. Signs are counted likewise. A percentage is null where the mean size is within the margin. Agreement between methods doesn't show that they're right.", "quantities": [{"quantity": "the top above the free molecule, in eV", "methods_and_checks": ["Plane-wave PAW DFT. rev-vdW-DF2 made the structures and vibrations, from starts that learned potentials proposed, and r²SCAN+rVV10, optB88-vdW and RPBE are single points on those structures. optB88-vdW is close kin to rev-vdW-DF2, so their agreement shows little. RPBE has no dispersion, so it binds large fragments too weakly, to the slab and to each other. A star marks what is adsorbed. Energies are electronic, with no zero-point energy unless they say so. PET-MAD ran with D3 dispersion. A covered cell keeps its whole layer, and no barrier to getting through that is counted. Against 15 barriers of small molecules on Ru, Rh, Ir and NiAl, derived from measurements (three are those of functionals that match molecular beams, one of them RPBE), the mean absolute error was 0.41 eV (46% of the mean size) in rev-vdW-DF2, 0.50 (55%) in r²SCAN+rVV10, 0.35 (39%) in optB88-vdW and 0.16 (18%) in RPBE. On average rev-vdW-DF2 put the 7 from the gas 0.56 eV (77%) too low, the 5 splittings on the surface 0.29 eV (31%) too low and the 3 recombinations 0.28 eV (22%) too high. In rev-vdW-DF2, 29 differences between them of over 0.2 eV (0.87 on average) were 58% off, and 86% had the right sign. So rev-vdW-DF2 missed our pass mark (0.2 eV and 25%, with differences under 50% off and 85% right in sign). RPBE met it. Trends between faces are barely tested. No measured case had a halogen, a precursor or a large ligand, or was on Mo or a silicide. That check is of clean faces. Among spectators only two values were checked, water's binding among O on Ru and CO's barrier to burning among O on Rh (with 0.44 of a layer, against the measured 0.5), and the mean absolute error was 0.18 eV (20% of the mean size) in rev-vdW-DF2, 0.33 (37%) in r²SCAN+rVV10, 0.18 (21%) in optB88-vdW and 0.27 (30%) in RPBE. These are too few for a pass."], "members": [{"member": "none", "rev-vdW-DF2": -1.33, "r²SCAN+rVV10": -1.51, "optB88-vdW": -1.28, "RPBE": -0.28}, {"member": "cymene*, 1 in the cell, or 0.6 a nm² (cymene is p-cymene, C10H14)", "note": "Its own record lists doubts.", "rev-vdW-DF2": -0.92, "r²SCAN+rVV10": -1.11, "optB88-vdW": -0.91, "RPBE": 0.32}, {"member": "PhEt*, 2 in the cell, or 1.3 a nm² (PhEt is ethylbenzene, C8H10)", "note": "Its own record lists doubts.", "rev-vdW-DF2": -0.85, "r²SCAN+rVV10": -1.02, "optB88-vdW": -0.85, "RPBE": 0.36}, {"member": "cod*, 2 in the cell, or 1.3 a nm² (cod is 1,5-cyclooctadiene, C8H12)", "note": "Its own record lists doubts.", "rev-vdW-DF2": -1.15, "r²SCAN+rVV10": -1.28, "optB88-vdW": -1.09, "RPBE": 0.0}, {"member": "dmbd*, 2 in the cell, or 1.3 a nm² (dmbd is 2,3-dimethylbutadiene, C6H10)", "note": "Its own record lists doubts.", "rev-vdW-DF2": -1.12, "r²SCAN+rVV10": -1.27, "optB88-vdW": -1.13, "RPBE": -0.03}, {"member": "dmpd*, 2 in the cell, or 1.3 a nm² (dmpd is 2,4-dimethylpentadienyl, C7H11)", "note": "Its own record lists doubts.", "rev-vdW-DF2": -1.1, "r²SCAN+rVV10": -1.24, "optB88-vdW": -1.11, "RPBE": -0.01}, {"member": "hfac*, 2 in the cell, or 1.3 a nm² (hfac is hexafluoroacetylacetonate, C5HO2F6)", "note": "Its own record lists doubts.", "rev-vdW-DF2": -1.48, "r²SCAN+rVV10": -1.6, "optB88-vdW": -1.54, "RPBE": -0.33}, {"member": "(Cp)*, 3 in the cell, or 1.9 a nm² (Cp is cyclopentadienyl, C5H5)", "note": "Its own record lists doubts.", "rev-vdW-DF2": -1.15, "r²SCAN+rVV10": -1.33, "optB88-vdW": -1.15, "RPBE": 0.05}, {"member": "(EtCp)*, 3 in the cell, or 1.9 a nm² (EtCp is ethylcyclopentadienyl, C7H9)", "note": "Its own record lists doubts.", "rev-vdW-DF2": -1.08, "r²SCAN+rVV10": -1.19, "optB88-vdW": -1.12, "RPBE": 0.08}, {"member": "(MeCp)*, 3 in the cell, or 1.9 a nm² (MeCp is methylcyclopentadienyl, C6H7)", "note": "Its own record lists doubts.", "rev-vdW-DF2": -1.1, "r²SCAN+rVV10": -1.24, "optB88-vdW": -1.12, "RPBE": 0.11}, {"member": "chd*, 3 in the cell, or 1.9 a nm² (chd is 1,3-cyclohexadiene, C6H8)", "note": "Its own record lists doubts.", "rev-vdW-DF2": -1.1, "r²SCAN+rVV10": -1.1, "optB88-vdW": -1.17, "RPBE": 0.17}, {"member": "acac*, 4 in the cell, or 2.5 a nm² (acac is acetylacetonate, C5H7O2)", "note": "Its own record lists doubts.", "rev-vdW-DF2": -1.2, "r²SCAN+rVV10": -1.48, "optB88-vdW": -1.11, "RPBE": 1.32}, {"member": "CH2CHCH2*, 3 in the cell, or 2.9 a nm²", "note": "Its own record lists doubts.", "rev-vdW-DF2": -0.93, "r²SCAN+rVV10": -1.25, "optB88-vdW": -0.96, "RPBE": 0.44}, {"member": "PF3*, 3 in the cell, or 2.9 a nm²", "note": "Its own record lists doubts.", "rev-vdW-DF2": -1.12, "r²SCAN+rVV10": -1.32, "optB88-vdW": -1.08, "RPBE": 0.43}, {"member": "tmm*, 3 in the cell, or 2.9 a nm² (tmm is trimethylenemethane, C4H6)", "r²SCAN+rVV10": 0.29, "optB88-vdW": 0.66, "RPBE": 2.53}, {"member": "Me-amd*, 5 in the cell, or 3.1 a nm² (Me-amd is N,N'-dimethylacetamidinate, C4H9N2)", "note": "Its own record lists doubts.", "r²SCAN+rVV10": -0.56, "optB88-vdW": -0.3, "RPBE": 1.87}, {"member": "C2H5*, 5 in the cell, or 4.9 a nm²", "note": "Its own record lists doubts. ", "rev-vdW-DF2": -0.43, "r²SCAN+rVV10": -0.75, "RPBE": 1.13}, {"member": "I*, 5 in the cell, or 4.9 a nm²", "note": "Its own record lists doubts.", "rev-vdW-DF2": -0.46, "r²SCAN+rVV10": -0.55, "RPBE": 1.02}, {"member": "CH3*, 6 in the cell, or 5.9 a nm²", "note": "Its own record lists doubts.", "rev-vdW-DF2": -0.66, "r²SCAN+rVV10": -0.86, "optB88-vdW": -0.92, "RPBE": 0.26}, {"member": "Cl*, 6 in the cell, or 5.9 a nm²", "note": "Its own record lists doubts.", "rev-vdW-DF2": -0.15, "r²SCAN+rVV10": -0.24, "optB88-vdW": -0.24, "RPBE": 1.14}, {"member": "CO*, 10 in the cell, or 9.8 a nm²", "note": "Its own record lists doubts.", "rev-vdW-DF2": -0.69, "r²SCAN+rVV10": -0.99, "optB88-vdW": -0.66, "RPBE": 1.31}, {"member": "O*, 10 in the cell, or 9.8 a nm²", "note": "Its own record lists doubts.", "r²SCAN+rVV10": -0.9, "optB88-vdW": -0.58, "RPBE": 0.62}, {"member": "F*, 12 in the cell, or 11.8 a nm²", "note": "On the lowest proposed path DFT couldn't converge this step's saddle, so the barrier is only an estimate, which may be too high or too low. Its own record lists doubts.", "rev-vdW-DF2": 0.6, "r²SCAN+rVV10": 0.37, "optB88-vdW": 0.56, "RPBE": 2.39}]}]}